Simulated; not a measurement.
{"formula": "CuSi2P3", "space_group": "Cc", "property": "Seebeck coefficient against doping and temperature", "of": {"carriers": "electrons"}, "method": {"name": "Boltzmann equation at a constant relaxation time, on HSE06's bands with spin–orbit coupling, as our own script fitted them to its levels and r²SCAN's", "program": "The DFT code and BoltzTraP2 26.3.1", "known_error": "In our tests on 16 doped crystals with gaps under 1 eV in r²SCAN, it missed 66 measured coefficients by 20 μV/K in the median, and nine in ten by under 70."}, "notes": ["BoltzTraP2 interpolated the bands from 534 k-points that symmetry leaves distinct, and misses further points near the edges by about 1 meV.", "Each mass is that of one parabolic band with as many electrons and the same conductivity or Seebeck coefficient. Those are of the electrons alone, and count the undoped crystal's own among them.", "The values without an axis are for grains of all orientations side by side. In so low a symmetry the axes are the conductivity's principal ones, which are found anew at each doping and temperature.", "While one sign of carrier conducts, the coefficient depends on how the relaxation time changes with energy, and not on its length. The second set of values has scattering in proportion to the density of states, which in doped crystals missed measurements by more, nearly always falling short, and sometimes had the wrong sign.", "Doping only moves the Fermi level in the static crystal's bands, which is crude at 10²¹ per cm³. Phonon drag and polarons are left out, and whether the crystal can be so doped or so heated isn't calculated."], "caution": "Some of these results are doubtful; see the notes after them.", "structure": {"cell": {"a": 6.383, "b": 11.104, "c": 6.389, "beta": 109.06}, "sites": [["Cu", "4a", 0, 0.0859, 0], ["Si", "4a", 0.0054, 0.249, 0.497], ["Si", "4a", 0.4834, 0.0824, 0.4958], ["P", "4a", 0.1176, 0.0832, 0.3729], ["P", "4a", 0.1245, 0.2526, 0.8769], ["P", "4a", 0.1267, 0.4183, 0.374]], "relaxed_in": "r²SCAN", "starting_structure": "a calculated one from the Alexandria database"}, "values": {"net_doping_per_cm3": [1e+18, 1e+19, 1e+20, 1e+21], "seebeck_coefficient_microvolt_per_K": {"300 K": [-446, -254, -112, -34], "600 K": [-570, -375, -200, -70], "900 K": [-567, -445, -257, -103]}, "seebeck_coefficient_with_scattering_by_density_of_states_microvolt_per_K": {"300 K": [-383, -194, -44, -15], "600 K": [-479, -283, -110, -33], "900 K": [-505, -348, -165, -51]}, "seebeck_coefficient_by_axis_microvolt_per_K": {"best conducting": {"300 K": [-445, -253, -102, -34], "600 K": [-557, -362, -186, -69], "900 K": [-548, -431, -245, -100]}, "second": {"300 K": [-439, -247, -105, -40], "600 K": [-558, -363, -189, -81], "900 K": [-608, -431, -244, -116]}, "third": {"300 K": [-508, -327, -234, -27], "600 K": [-696, -498, -294, -61], "900 K": [-580, -522, -320, -94]}}, "conductivity_over_relaxation_time_1e18_per_ohm_m_s": {"300 K": [0.078, 0.77, 7.5, 61], "600 K": [0.074, 0.73, 7.2, 59], "900 K": [0.077, 0.68, 6.7, 56]}, "conductivity_over_relaxation_time_by_axis_1e18_per_ohm_m_s": {"best conducting": {"300 K": [0.16, 1.6, 15, 98], "600 K": [0.14, 1.4, 13, 95], "900 K": [0.14, 1.3, 12, 91]}, "second": {"300 K": [0.064, 0.63, 5.7, 46], "600 K": [0.056, 0.56, 5.3, 44], "900 K": [0.053, 0.49, 4.7, 41]}, "third": {"300 K": [0.0083, 0.086, 1.5, 39], "600 K": [0.02, 0.21, 2.8, 37], "900 K": [0.036, 0.31, 3.4, 35]}}, "undoped_seebeck_coefficient_microvolt_per_K": {"600 K": -148, "900 K": -121}, "undoped_seebeck_coefficient_with_scattering_by_density_of_states_microvolt_per_K": {"600 K": -500, "900 K": -281}, "undoped_seebeck_coefficient_by_axis_microvolt_per_K": {"best conducting": {"600 K": -82, "900 K": -47}, "second": {"600 K": -819, "900 K": -12}, "third": {"600 K": 253, "900 K": -554}}, "undoped_conductivity_over_relaxation_time_1e18_per_ohm_m_s": {"600 K": 0.00073, "900 K": 0.033}, "undoped_conductivity_over_relaxation_time_by_axis_1e18_per_ohm_m_s": {"best conducting": {"600 K": 0.0015, "900 K": 0.063}, "second": {"600 K": 0.00036, "900 K": 0.019}, "third": {"600 K": 0.00036, "900 K": 0.016}}, "undoped_carriers_of_each_sign_per_cm3": {"600 K": 5800000000000000.0, "900 K": 2.8e+17}, "fermi_level_above_the_conduction_band_bottom_eV": {"300 K": [-0.07, 0.0, 0.1, 0.33], "600 K": [-0.2, -0.07, 0.07, 0.32], "900 K": [-0.35, -0.18, 0.02, 0.3]}, "conductivity_mass_in_electron_masses": {"300 K": [0.36, 0.36, 0.38, 0.46], "600 K": [0.38, 0.38, 0.39, 0.48], "900 K": [0.41, 0.41, 0.42, 0.5]}, "seebeck_mass_in_electron_masses": {"300 K": [0.69, 0.7, 0.89, 1.1], "600 K": [0.91, 0.92, 1.0, 1.2], "900 K": [1.1, 1.1, 1.1, 1.2]}, "highest_power_factor_over_relaxation_time_1e10_W_per_m_K2_s": {"300 K": 14, "600 K": 37, "900 K": 64}, "doping_at_that_power_factor_per_cm3": {"300 K": 3e+20, "600 K": 4e+20, "900 K": 5e+20}, "seebeck_coefficient_at_that_power_factor_microvolt_per_K": {"300 K": -78, "600 K": -123, "900 K": -142}, "with_a_coefficient_of_at_least_100_microvolt_per_K": {"highest_power_factor_over_relaxation_time_1e10_W_per_m_K2_s": {"300 K": 11}, "doping_at_that_power_factor_per_cm3": {"300 K": 1e+20}, "seebeck_coefficient_at_that_power_factor_microvolt_per_K": {"300 K": -100}}, "gap_of_these_bands_eV": 0.98}, "ground_state": {"method": "r²SCAN", "program": "dft", "energy_above_hull_meV_per_atom": 0, "magnetic_order": "none"}, "notes_on_the_results": {"notes": ["The bands are r²SCAN's, corrected by a fit to HSE06's own levels at 42 k-points. Near the edges the fit misses a point that is left out of it by about 3 meV, on average.", "The bands have a gap of 0.98 eV, against a gap of 0.52 eV in r²SCAN with spin–orbit coupling.", "Within 0.3 eV of their bottom, the conduction bands have minima at the zone-boundary point k = (0, 1, 0) (one valley) and at the zone-boundary point k = (0.5, 0.5, −0.5) (2 valleys, 0.14 eV higher). Here k is in the reciprocal axes of the conventional cell. Valleys with a barrier of under 15 meV between them count as one.", "The undoped crystal's own electrons and holes change the coefficient by 10 μV/K or more up to 10¹⁸ per cm³ at 900 K, and the second set's often at heavier doping and lower temperature too. Those values hang on the gap, and on giving electrons and holes the same relaxation time.", "The undoped values hang on the gap, and the coefficient above all on the assumption that electrons and holes have the same relaxation time. At 600 K they hold only for a perfect crystal, since a real one's defects can outnumber so few carriers. At 300 K the gap is too wide for the sums to give them.", "The highest power factor is sought among the dopings of 10¹⁷ to 10²¹ per cm³ that give the coefficient the carriers' own sign, and leave the Fermi level within 0.5 eV of the gap. At 300 K its coefficient is under 100 μV/K in size, so the carriers' own conduction of heat would leave a poor thermoelectric.", "The remaining notes are on the crystal's structure and ground state.", "At its size, the gap in r²SCAN is typically 20 to 40% too narrow, by our tests, and can be under half the real one."]}, "run_times": {"this_property": ["r²SCAN+SOC single point with band energies, 10 runs (12 atoms, 100 k-points): from 19 s (bands at 5 k-points) to 69 s (bands at 131 k-points) on 16 vCPUs (AMD EPYC), summing to 6.0 min.", "Gaussian-process model of a hybrid's correction to the bands, 3 runs: 2 to 4 s each on 4 vCPUs (AMD EPYC), summing to 9 s.", "HSE06+SOC single point with band energies, 2 runs (12 atoms, 3×3×3 k-mesh, light settings): 2.9 min (bands at 14 k-points) and 3.2 min (bands at 18 k-points) on 16 vCPUs (AMD EPYC).", "BoltzTraP2, band interpolation and Boltzmann transport (12 atoms, 16 bands, 534 irreducible k-points): 32 s on 4 vCPUs (AMD EPYC).", "BoltzTraP2, band interpolation and search for valleys (12 atoms, 16 bands, 534 irreducible k-points): 30 s on 4 vCPUs (AMD EPYC).", "Together these used 3.3 vCPU-hours."]}}